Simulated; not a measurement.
{"formula": "CaYAl3O7", "space_group": "P2_1", "property": "infrared spectrum", "method": {"name": "r²SCAN, from the harmonic vibrations at Γ and the Born charges", "program": "dft", "known_error": "In our tests of r²SCAN on 200 measured infrared and Raman lines of 41 crystals, half of the frequencies were within 1.6% and nine in ten within 7%, soft ones worst, but no intensity was compared with a measurement."}, "notes": ["By symmetry, the optical modes are 35A + 34B, seen in both Raman and infrared spectra.", "Only a few kinds of bond are examined in naming a mode's motion, so it may also stretch others.", "The lines are at their harmonic, transverse frequencies. Stability away from Γ wasn't calculated. Intensities are areas, averaged over directions and for a mole of the formula as it's written. A relative one has the largest as 100. Brackets give the direction of the field that is absorbed. Only the main shares of the kinetic energy are given.", "The remaining notes are on the crystal's structure and ground state.", "The gap in r²SCAN is typically 20 to 30% too narrow, by our tests."], "caution": "The crystal's structure or ground state is in some doubt; see the notes after the results.", "values": {"infrared_active_lines": 69, "strongest_line_cm-1": 785, "its_intensity_km_per_mol": 1311, "total_intensity_km_per_mol": 7862, "highest_polar_longitudinal_frequency_cm-1": 940, "lines": [{"frequency_cm-1": 43, "symmetry": "B (⊥ b)", "relative_intensity": 1, "raman_active": true, "kinetic_energy": "O 43%, Ca 38%, Y 19%"}, {"frequency_cm-1": 75, "symmetry": "A (∥ b)", "relative_intensity": 0, "raman_active": true, "kinetic_energy": "Ca 48%, Y 35%"}, {"frequency_cm-1": 84, "symmetry": "A (∥ b)", "relative_intensity": 0, "raman_active": true, "kinetic_energy": "O 50%, Y 35%"}, {"frequency_cm-1": 95, "symmetry": "B (⊥ b)", "relative_intensity": 0, "raman_active": true, "kinetic_energy": "O 59%, Ca 19%"}, {"frequency_cm-1": 139, "symmetry": "A (∥ b)", "relative_intensity": 22, "raman_active": true, "kinetic_energy": "Y 51%, O 25%, Ca 15%"}, {"frequency_cm-1": 146, "symmetry": "B (⊥ b)", "relative_intensity": 23, "raman_active": true, "kinetic_energy": "Y 39%, O 27%, Ca 24%"}, {"frequency_cm-1": 149, "symmetry": "A (∥ b)", "relative_intensity": 4, "raman_active": true, "kinetic_energy": "Ca 38%, Y 31%, O 26%"}, {"frequency_cm-1": 161, "symmetry": "B (⊥ b)", "relative_intensity": 7, "raman_active": true, "kinetic_energy": "Ca 30%, O 29%, Y 28%"}, {"frequency_cm-1": 163, "symmetry": "A (∥ b)", "relative_intensity": 5, "raman_active": true, "kinetic_energy": "Ca 36%, O 30%, Al 23%"}, {"frequency_cm-1": 177, "symmetry": "A (∥ b)", "relative_intensity": 0, "raman_active": true, "kinetic_energy": "O 33%, Al 24%, Y 23%"}, {"frequency_cm-1": 185, "symmetry": "B (⊥ b)", "relative_intensity": 1, "raman_active": true, "kinetic_energy": "Al 38%, O 33%, Y 24%"}, {"frequency_cm-1": 188, "symmetry": "A (∥ b)", "relative_intensity": 0, "raman_active": true, "kinetic_energy": "O 52%, Al 18%, Ca 16%"}, {"frequency_cm-1": 201, "symmetry": "B (⊥ b)", "relative_intensity": 2, "raman_active": true, "kinetic_energy": "O 60%, Y 16%"}, {"frequency_cm-1": 203, "symmetry": "A (∥ b)", "relative_intensity": 0, "raman_active": true, "kinetic_energy": "O 38%, Ca 29%, Al 26%"}, {"frequency_cm-1": 212, "symmetry": "A (∥ b)", "relative_intensity": 0, "raman_active": true, "kinetic_energy": "O 61%, Al 20%, Y 15%"}, {"frequency_cm-1": 216, "symmetry": "B (⊥ b)", "relative_intensity": 13, "raman_active": true, "kinetic_energy": "O 44%, Y 34%"}, {"frequency_cm-1": 222, "symmetry": "A (∥ b)", "relative_intensity": 0, "raman_active": true, "kinetic_energy": "O 61%, Y 20%"}, {"frequency_cm-1": 229, "symmetry": "B (⊥ b)", "relative_intensity": 14, "raman_active": true, "kinetic_energy": "O 52%, Ca 26%"}, {"frequency_cm-1": 239, "symmetry": "A (∥ b)", "relative_intensity": 0, "raman_active": true, "kinetic_energy": "O 63%, Al 26%"}, {"frequency_cm-1": 245, "symmetry": "B (⊥ b)", "relative_intensity": 6, "raman_active": true, "kinetic_energy": "O 39%, Ca 38%, Al 18%"}, {"frequency_cm-1": 251, "symmetry": "A (∥ b)", "relative_intensity": 13, "raman_active": true, "kinetic_energy": "O 49%, Ca 36%"}, {"frequency_cm-1": 256, "symmetry": "B (⊥ b)", "relative_intensity": 5, "raman_active": true, "kinetic_energy": "O 56%, Y 16%"}, {"frequency_cm-1": 269, "symmetry": "A (∥ b)", "relative_intensity": 1, "raman_active": true, "kinetic_energy": "O 67%, Al 24%"}, {"frequency_cm-1": 279, "symmetry": "B (⊥ b)", "relative_intensity": 2, "raman_active": true, "kinetic_energy": "O 72%, Al 19%"}, {"frequency_cm-1": 292, "symmetry": "A (∥ b)", "relative_intensity": 2, "raman_active": true, "kinetic_energy": "O 87%"}, {"frequency_cm-1": 293, "symmetry": "B (⊥ b)", "relative_intensity": 4, "raman_active": true, "kinetic_energy": "O 77%"}, {"frequency_cm-1": 296, "symmetry": "A (∥ b)", "relative_intensity": 4, "raman_active": true, "kinetic_energy": "O 78%, Al 19%"}, {"frequency_cm-1": 304, "symmetry": "A (∥ b)", "relative_intensity": 4, "raman_active": true, "kinetic_energy": "O 79%"}, {"frequency_cm-1": 305, "symmetry": "B (⊥ b)", "relative_intensity": 4, "raman_active": true, "kinetic_energy": "O 65%, Al 24%"}, {"frequency_cm-1": 310, "symmetry": "B (⊥ b)", "relative_intensity": 10, "raman_active": true, "kinetic_energy": "O 51%, Al 35%"}, {"frequency_cm-1": 315, "symmetry": "A (∥ b)", "relative_intensity": 0, "raman_active": true, "kinetic_energy": "O 65%, Al 26%"}, {"frequency_cm-1": 334, "symmetry": "B (⊥ b)", "relative_intensity": 15, "raman_active": true, "kinetic_energy": "O 63%, Al 27%"}, {"frequency_cm-1": 336, "symmetry": "B (⊥ b)", "relative_intensity": 0, "raman_active": true, "kinetic_energy": "O 56%, Al 32%"}, {"frequency_cm-1": 345, "symmetry": "A (∥ b)", "relative_intensity": 7, "raman_active": true, "kinetic_energy": "O 59%, Al 40%"}, {"frequency_cm-1": 373, "symmetry": "B (⊥ b)", "relative_intensity": 13, "raman_active": true, "kinetic_energy": "O 64%, Al 28%"}, {"frequency_cm-1": 383, "symmetry": "B (⊥ b)", "relative_intensity": 21, "raman_active": true, "kinetic_energy": "O 63%, Al 32%"}, {"frequency_cm-1": 383, "symmetry": "A (∥ b)", "relative_intensity": 34, "raman_active": true, "kinetic_energy": "O 69%, Al 30%"}, {"frequency_cm-1": 397, "symmetry": "B (⊥ b)", "relative_intensity": 10, "raman_active": true, "kinetic_energy": "O 66%, Al 30%"}, {"frequency_cm-1": 400, "symmetry": "A (∥ b)", "relative_intensity": 2, "raman_active": true, "kinetic_energy": "O 66%, Al 34%"}, {"frequency_cm-1": 427, "symmetry": "B (⊥ b)", "relative_intensity": 0, "raman_active": true, "kinetic_energy": "O 58%, Al 40%"}, {"frequency_cm-1": 428, "symmetry": "A (∥ b)", "relative_intensity": 0, "raman_active": true, "kinetic_energy": "O 68%, Al 27%"}, {"frequency_cm-1": 436, "symmetry": "A (∥ b)", "relative_intensity": 1, "raman_active": true, "kinetic_energy": "O 64%, Al 33%"}, {"frequency_cm-1": 480, "symmetry": "B (⊥ b)", "relative_intensity": 0, "raman_active": true, "kinetic_energy": "O 83%"}, {"frequency_cm-1": 505, "symmetry": "A (∥ b)", "relative_intensity": 3, "raman_active": true, "kinetic_energy": "O 85%"}, {"frequency_cm-1": 509, "symmetry": "B (⊥ b)", "relative_intensity": 2, "raman_active": true, "kinetic_energy": "O 86%"}, {"frequency_cm-1": 584, "symmetry": "B (⊥ b)", "relative_intensity": 2, "raman_active": true, "kinetic_energy": "O 80%, Al 20%", "motion": "stretches Al–O"}, {"frequency_cm-1": 607, "symmetry": "A (∥ b)", "relative_intensity": 3, "raman_active": true, "kinetic_energy": "O 67%, Al 33%", "motion": "stretches Al–O"}, {"frequency_cm-1": 615, "symmetry": "A (∥ b)", "relative_intensity": 0, "raman_active": true, "kinetic_energy": "O 67%, Al 33%"}, {"frequency_cm-1": 620, "symmetry": "B (⊥ b)", "relative_intensity": 15, "raman_active": true, "kinetic_energy": "O 69%, Al 31%"}, {"frequency_cm-1": 626, "symmetry": "B (⊥ b)", "relative_intensity": 6, "raman_active": true, "kinetic_energy": "O 70%, Al 30%", "motion": "stretches Al–O"}, {"frequency_cm-1": 644, "symmetry": "A (∥ b)", "relative_intensity": 1, "raman_active": true, "kinetic_energy": "O 66%, Al 34%", "motion": "stretches Al–O"}, {"frequency_cm-1": 664, "symmetry": "A (∥ b)", "relative_intensity": 1, "raman_active": true, "kinetic_energy": "Al 53%, O 47%", "motion": "stretches Al–O"}, {"frequency_cm-1": 674, "symmetry": "B (⊥ b)", "relative_intensity": 7, "raman_active": true, "kinetic_energy": "Al 60%, O 40%", "motion": "stretches Al–O"}, {"frequency_cm-1": 684, "symmetry": "A (∥ b)", "relative_intensity": 0, "raman_active": true, "kinetic_energy": "Al 62%, O 38%", "motion": "stretches Al–O"}, {"frequency_cm-1": 715, "symmetry": "B (⊥ b)", "relative_intensity": 6, "raman_active": true, "kinetic_energy": "Al 53%, O 47%", "motion": "stretches Al–O"}, {"frequency_cm-1": 766, "symmetry": "A (∥ b)", "relative_intensity": 15, "raman_active": true, "kinetic_energy": "O 70%, Al 30%", "motion": "stretches Al–O"}, {"frequency_cm-1": 773, "symmetry": "B (⊥ b)", "relative_intensity": 11, "raman_active": true, "kinetic_energy": "O 58%, Al 42%", "motion": "stretches Al–O"}, {"frequency_cm-1": 774, "symmetry": "A (∥ b)", "relative_intensity": 1, "raman_active": true, "kinetic_energy": "O 60%, Al 40%", "motion": "stretches Al–O"}, {"frequency_cm-1": 781, "symmetry": "A (∥ b)", "relative_intensity": 6, "raman_active": true, "kinetic_energy": "O 66%, Al 34%", "motion": "stretches Al–O"}, {"frequency_cm-1": 785, "symmetry": "B (⊥ b)", "relative_intensity": 100, "raman_active": true, "kinetic_energy": "O 60%, Al 40%", "motion": "stretches Al–O"}, {"frequency_cm-1": 793, "symmetry": "B (⊥ b)", "relative_intensity": 68, "raman_active": true, "kinetic_energy": "O 62%, Al 38%", "motion": "stretches Al–O"}, {"frequency_cm-1": 813, "symmetry": "A (∥ b)", "relative_intensity": 53, "raman_active": true, "kinetic_energy": "O 71%, Al 29%", "motion": "stretches Al–O"}, {"frequency_cm-1": 819, "symmetry": "B (⊥ b)", "relative_intensity": 1, "raman_active": true, "kinetic_energy": "O 73%, Al 27%", "motion": "stretches Al–O"}, {"frequency_cm-1": 845, "symmetry": "A (∥ b)", "relative_intensity": 5, "raman_active": true, "kinetic_energy": "O 74%, Al 26%", "motion": "stretches Al–O"}, {"frequency_cm-1": 867, "symmetry": "B (⊥ b)", "relative_intensity": 1, "raman_active": true, "kinetic_energy": "O 76%, Al 23%", "motion": "stretches Al–O"}, {"frequency_cm-1": 873, "symmetry": "A (∥ b)", "relative_intensity": 0, "raman_active": true, "kinetic_energy": "O 79%, Al 21%", "motion": "stretches Al–O"}, {"frequency_cm-1": 886, "symmetry": "B (⊥ b)", "relative_intensity": 28, "raman_active": true, "kinetic_energy": "O 75%, Al 24%", "motion": "stretches Al–O"}, {"frequency_cm-1": 923, "symmetry": "A (∥ b)", "relative_intensity": 6, "raman_active": true, "kinetic_energy": "O 76%, Al 23%", "motion": "stretches Al–O"}, {"frequency_cm-1": 926, "symmetry": "B (⊥ b)", "relative_intensity": 0, "raman_active": true, "kinetic_energy": "O 76%, Al 24%", "motion": "stretches Al–O"}]}, "structure": {"cell": {"a": 5.044, "b": 7.675, "c": 7.693, "beta": 90.68}, "sites": [["Ca", "2a", 0.0224, 0, 0.0817], ["Y", "2a", 0.0063, 0.6798, 0.4053], ["Al", "2a", 0.4621, 0.1967, 0.8902], ["Al", "2a", 0.4545, 0.4851, 0.6027], ["Al", "2a", 0.5007, 0.8398, 0.7414], ["O", "2a", 0.2028, 0.9839, 0.4044], ["O", "2a", 0.1964, 0.6991, 0.1276], ["O", "2a", 0.2769, 0.4216, 0.4126], ["O", "2a", 0.2976, 0.0064, 0.8197], ["O", "2a", 0.3068, 0.3491, 0.7543], ["O", "2a", 0.3019, 0.6874, 0.6325], ["O", "2a", 0.3246, 0.2351, 0.093]], "relaxed_in": "r²SCAN", "starting_structure": "a calculated one from the Materials Project"}, "ground_state": {"method": "r²SCAN", "program": "dft", "energy_above_hull_meV_per_atom": 30, "magnetic_order": "none"}, "notes_on_the_results": {"notes": ["The Born charges, as means over directions and each element's atoms, are 2.44 for Ca, 3.64 for Y, 2.50 for Al and −1.94 for O. A line's dipole needn't follow from the mean Born charges, since their principal values run from −2.40 to −1.41 for O.", "The remaining notes are on the crystal's structure and ground state.", "Learned potentials relaxed some other structures of this formula and put them higher, and DFT didn't calculate them, so one may still be lower."]}, "run_times": {"this_property": ["r²SCAN DFPT Γ-point phonons, permittivity and Born charges with their ground state (24 atoms, 45 k-points, further k-points of its own for the field's response): 67 s on 16 vCPUs (AMD EPYC)."]}}